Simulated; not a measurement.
{"material": "amorphous Dy₁O₁.₀₉N₀.₂₇ on GaN", "family": "amorphous insulators on GaN and silicon carbide", "design": {"channel": "GaN", "host": "Dy", "guest": null, "share": 0.2, "nitrogen": 0.2}, "what": "one periodic stack of amorphous Dy₁O₁.₀₉N₀.₂₇ and GaN(0001), with two interfaces", "formula": "Dy44Ga120H18N134O54", "method": "Quenched from the melt with the learned potential PET-MAD, and partly relaxed in r²SCAN (our DFT code) with the channel's inner planes held. The barriers use this stack's line-up, HSE06 edges for the channel, and dielectric-dependent PBE0 edges for the vibrating glass. The channel is two mirrored halves, whose backs are capped with hydrogen and face each other across a gap.", "check_against_measurements": {"summary": "Barriers for holes were compared with 18 photoemission values from three groups, mostly of simple oxides on GaN. A change of insulator within one group's values was 0.63 eV off, against 1.03 eV for predicting no change, but among the metal oxides alone it was hardly better than predicting no change. Barriers for electrons failed the same check (1.6 eV off, no better than no change), and oxynitrides, the interface's own dipole and the other properties are unchecked.", "properties": {"barrier for holes": {"bar": "missed, with an error in a change of 0.63 eV, where 0.5 was allowed and predicting no change gives 1.03", "least_change_taken_as_resolved": "0.65 eV"}}, "failed": {"barrier for electrons": "an error in a change of 1.63 eV, against a bar of 0.50 and 1.60 for predicting no change"}}, "known_limit": "Against 12 measured cases on GaN and SiC, ten of this method's conduction edges were within about 0.8 eV, as often high as low. MgO's was about 3 eV too low, and that of an oxide of Al and Ti 1.5 eV too high. So a change in the barrier for electrons between insulators was no better than predicting none. Where our DFT code holds a lanthanide's 4f shell in the core, it uses pslibrary's PAW files with an added f projector. That projector was set by agreement with VASP, so a repeat in VASP isn't wholly independent.", "caveats": ["The learned potential treated Dy as Y. DFT has Dy with its 4f shell in the core, so the edges leave out any 4f levels.", "By our own rule, a cell is partly crystallised if its cations' strongest Bragg peak is over half a perfect crystal's. Glassy ones have 0.15 to 0.4 of it, and some lie between.", "The hybrid's gaps of these glasses can miss those of real films by about 2 eV either way. Silica's is 9.9 eV against a measured 8.9 (Afanas'ev and Stesmans, 2000), and MgO's barriers on GaN are 2.3 eV for holes and 0.1 for electrons, against a measured 1.2 and 2.8 (Supardan and colleagues, 2019)."], "quench_ps": 13.8, "partly_crystallised": false, "strongest_bragg_peak_of_the_cations": 0.394, "barriers_ev": {"electrons": 0.842, "holes": -0.27}, "r2scan_gap_at_one_k_point_ev": 0.009, "largest_force_left_ev_angstrom": 0.087, "structure_from_learned_potential": {"lattice_angstrom": [[9.567, 5.524, 0.0], [-9.567, 5.524, 0.0], [0.0, 0.0, 48.478]], "sites_fractional": [["Ga", 0.9958, 0.4962, 0.5793], ["Ga", 0.1736, 0.8486, 0.5786], ["Ga", 0.9984, 0.9976, 0.5795], ["Ga", 0.1728, 0.3376, 0.5824], ["Ga", 0.3255, 0.6699, 0.5807], ["Ga", 0.3329, 0.18, 0.5801], ["Ga", 0.5044, 0.517, 0.5793], ["Ga", 0.6695, 0.8397, 0.5798], ["Ga", 0.5014, 0.999, 0.5688], ["Ga", 0.6569, 0.3271, 0.5775], ["Ga", 0.8414, 0.6619, 0.5772], ["Ga", 0.8381, 0.1693, 0.5703], ["N", 0.1605, 0.6709, 0.5666], ["N", 0.341, 0.0139, 0.5651], ["N", 0.1632, 0.1678, 0.5666], ["N", 0.332, 0.5069, 0.5665], ["N", 0.4986, 0.83, 0.5653], ["N", 0.4986, 0.3438, 0.566], ["N", 0.6769, 0.6758, 0.5662], ["N", 0.8344, 0.0011, 0.5649], ["N", 0.6694, 0.1668, 0.5636], ["N", 0.8284, 0.4894, 0.5648], ["N", 0.0031, 0.8351, 0.5649], ["N", 0.0063, 0.3361, 0.566], ["Ga", 0.1661, 0.6674, 0.5257], ["Ga", 0.3311, 0.0016, 0.5239], ["Ga", 0.1659, 0.1672, 0.5259], ["Ga", 0.3329, 0.5004, 0.526], ["Ga", 0.4996, 0.8291, 0.5241], ["Ga", 0.499, 0.335, 0.5254], ["Ga", 0.6679, 0.6671, 0.5254], ["Ga", 0.8337, 0.9975, 0.5242], ["Ga", 0.6678, 0.1689, 0.5225], ["Ga", 0.8333, 0.499, 0.5247], ["Ga", 0.0002, 0.8334, 0.5249], ["Ga", 0.0043, 0.3366, 0.5246], ["N", 0.0, 0.5, 0.512], ["N", 0.1667, 0.8333, 0.512], ["N", 0.0, 0.0, 0.512], ["N", 0.1667, 0.3333, 0.512], ["N", 0.3333, 0.6667, 0.512], ["N", 0.3333, 0.1667, 0.512], ["N", 0.5, 0.5, 0.512], ["N", 0.6667, 0.8333, 0.512], ["N", 0.5, 0.0, 0.512], ["N", 0.6667, 0.3333, 0.512], ["N", 0.8333, 0.6667, 0.512], ["N", 0.8333, 0.1667, 0.512], ["Ga", 0.0, 0.5, 0.4716], ["Ga", 0.1667, 0.8333, 0.4716], ["Ga", 0.0, 0.0, 0.4716], ["Ga", 0.1667, 0.3333, 0.4716], ["Ga", 0.3333, 0.6667, 0.4716], ["Ga", 0.3333, 0.1667, 0.4716], ["Ga", 0.5, 0.5, 0.4716], ["Ga", 0.6667, 0.8333, 0.4716], ["Ga", 0.5, 0.0, 0.4716], ["Ga", 0.6667, 0.3333, 0.4716], ["Ga", 0.8333, 0.6667, 0.4716], ["Ga", 0.8333, 0.1667, 0.4716], ["N", 0.1667, 0.6667, 0.4584], ["N", 0.3333, 1.0, 0.4584], ["N", 0.1667, 0.1667, 0.4584], ["N", 0.3333, 0.5, 0.4584], ["N", 0.5, 0.8333, 0.4584], ["N", 0.5, 0.3333, 0.4584], ["N", 0.6667, 0.6667, 0.4584], ["N", 0.8333, 1.0, 0.4584], ["N", 0.6667, 0.1667, 0.4584], ["N", 0.8333, 0.5, 0.4584], ["N", 0.0, 0.8333, 0.4584], ["N", 1.0, 0.3333, 0.4584], ["Ga", 0.1667, 0.6667, 0.418], ["Ga", 0.3333, 1.0, 0.418], ["Ga", 0.1667, 0.1667, 0.418], ["Ga", 0.3333, 0.5, 0.418], ["Ga", 0.5, 0.8333, 0.418], ["Ga", 0.5, 0.3333, 0.418], ["Ga", 0.6667, 0.6667, 0.418], ["Ga", 0.8333, 1.0, 0.418], ["Ga", 0.6667, 0.1667, 0.418], ["Ga", 0.8333, 0.5, 0.418], ["Ga", 0.0, 0.8333, 0.418], ["Ga", 1.0, 0.3333, 0.418], ["N", 0.0, 0.5, 0.4048], ["N", 0.1667, 0.8333, 0.4048], ["N", 0.0, 0.0, 0.4048], ["N", 0.1667, 0.3333, 0.4048], ["N", 0.3333, 0.6667, 0.4048], ["N", 0.3333, 0.1667, 0.4048], ["N", 0.5, 0.5, 0.4048], ["N", 0.6667, 0.8333, 0.4048], ["N", 0.5, 0.0, 0.4048], ["N", 0.6667, 0.3333, 0.4048], ["N", 0.8333, 0.6667, 0.4048], ["N", 0.8333, 0.1667, 0.4048], ["Ga", 0.0, 0.5, 0.3645], ["Ga", 0.1667, 0.8333, 0.3645], ["Ga", 0.0, 0.0, 0.3645], ["Ga", 0.1667, 0.3333, 0.3645], ["Ga", 0.3333, 0.6667, 0.3645], ["Ga", 0.3333, 0.1667, 0.3645], ["Ga", 0.5, 0.5, 0.3645], ["Ga", 0.6667, 0.8333, 0.3645], ["Ga", 0.5, 0.0, 0.3645], ["Ga", 0.6667, 0.3333, 0.3645], ["Ga", 0.8333, 0.6667, 0.3645], ["Ga", 0.8333, 0.1667, 0.3645], ["N", 0.1667, 0.6667, 0.3513], ["N", 0.3333, 1.0, 0.3513], ["N", 0.1667, 0.1667, 0.3513], ["N", 0.3333, 0.5, 0.3513], ["N", 0.5, 0.8333, 0.3513], ["N", 0.5, 0.3333, 0.3513], ["N", 0.6667, 0.6667, 0.3513], ["N", 0.8333, 1.0, 0.3513], ["N", 0.6667, 0.1667, 0.3513], ["N", 0.8333, 0.5, 0.3513], ["N", 0.0, 0.8333, 0.3513], ["N", 1.0, 0.3333, 0.3513], ["H", 0.3333, 1.0, 0.3302], ["H", 0.1667, 0.1667, 0.3302], ["H", 0.3333, 0.5, 0.3302], ["H", 0.5, 0.8333, 0.3302], ["H", 0.6667, 0.6667, 0.3302], ["H", 0.6667, 0.1667, 0.3302], ["H", 0.8333, 0.5, 0.3302], ["H", 0.0, 0.8333, 0.3302], ["H", 1.0, 0.3333, 0.3302], ["Ga", 0.9999, 0.5086, 0.0014], ["Ga", 0.1781, 0.8458, 0.9986], ["Ga", 0.9884, 0.9933, 0.9986], ["Ga", 0.167, 0.3314, 0.0004], ["Ga", 0.3197, 0.6591, 0.9982], ["Ga", 0.328, 0.1684, 0.0007], ["Ga", 0.4998, 0.5065, 0.0081], ["Ga", 0.6649, 0.8392, 0.0068], ["Ga", 0.5098, 0.9971, 0.9968], ["Ga", 0.65, 0.3228, 0.0005], ["Ga", 0.8377, 0.6635, 0.9998], ["Ga", 0.8367, 0.1907, 0.9946], ["N", 0.1673, 0.6757, 0.0137], ["N", 0.3451, 0.0083, 0.0121], ["N", 0.1568, 0.1597, 0.013], ["N", 0.3305, 0.5011, 0.0136], ["N", 0.4912, 0.825, 0.0128], ["N", 0.4931, 0.3359, 0.0145], ["N", 0.6722, 0.6724, 0.0127], ["N", 0.8305, 0.0106, 0.0115], ["N", 0.6658, 0.1659, 0.0126], ["N", 0.8224, 0.4922, 0.013], ["N", 0.0019, 0.8336, 0.0119], ["N", 0.0049, 0.3414, 0.0128], ["Ga", 0.1668, 0.6683, 0.0537], ["Ga", 0.3353, 0.0006, 0.053], ["Ga", 0.1654, 0.1656, 0.0535], ["Ga", 0.3303, 0.5002, 0.0546], ["Ga", 0.4964, 0.8327, 0.0541], ["Ga", 0.4995, 0.3314, 0.0551], ["Ga", 0.6695, 0.668, 0.0554], ["Ga", 0.8359, 0.0047, 0.0535], ["Ga", 0.6671, 0.1658, 0.053], ["Ga", 0.8319, 0.4983, 0.0536], ["Ga", 0.0017, 0.8341, 0.0531], ["Ga", 0.9997, 0.3336, 0.0532], ["N", 0.0, 0.5, 0.0668], ["N", 0.1667, 0.8333, 0.0668], ["N", 0.0, 0.0, 0.0668], ["N", 0.1667, 0.3333, 0.0668], ["N", 0.3333, 0.6667, 0.0668], ["N", 0.3333, 0.1667, 0.0668], ["N", 0.5, 0.5, 0.0668], ["N", 0.6667, 0.8333, 0.0668], ["N", 0.5, 0.0, 0.0668], ["N", 0.6667, 0.3333, 0.0668], ["N", 0.8333, 0.6667, 0.0668], ["N", 0.8333, 0.1667, 0.0668], ["Ga", 0.0, 0.5, 0.1071], ["Ga", 0.1667, 0.8333, 0.1071], ["Ga", 0.0, 0.0, 0.1071], ["Ga", 0.1667, 0.3333, 0.1071], ["Ga", 0.3333, 0.6667, 0.1071], ["Ga", 0.3333, 0.1667, 0.1071], ["Ga", 0.5, 0.5, 0.1071], ["Ga", 0.6667, 0.8333, 0.1071], ["Ga", 0.5, 0.0, 0.1071], ["Ga", 0.6667, 0.3333, 0.1071], ["Ga", 0.8333, 0.6667, 0.1071], ["Ga", 0.8333, 0.1667, 0.1071], ["N", 0.1667, 0.6667, 0.1204], ["N", 0.3333, 1.0, 0.1204], ["N", 0.1667, 0.1667, 0.1204], ["N", 0.3333, 0.5, 0.1204], ["N", 0.5, 0.8333, 0.1204], ["N", 0.5, 0.3333, 0.1204], ["N", 0.6667, 0.6667, 0.1204], ["N", 0.8333, 1.0, 0.1204], ["N", 0.6667, 0.1667, 0.1204], ["N", 0.8333, 0.5, 0.1204], ["N", 0.0, 0.8333, 0.1204], ["N", 1.0, 0.3333, 0.1204], ["Ga", 0.1667, 0.6667, 0.1607], ["Ga", 0.3333, 1.0, 0.1607], ["Ga", 0.1667, 0.1667, 0.1607], ["Ga", 0.3333, 0.5, 0.1607], ["Ga", 0.5, 0.8333, 0.1607], ["Ga", 0.5, 0.3333, 0.1607], ["Ga", 0.6667, 0.6667, 0.1607], ["Ga", 0.8333, 1.0, 0.1607], ["Ga", 0.6667, 0.1667, 0.1607], ["Ga", 0.8333, 0.5, 0.1607], ["Ga", 0.0, 0.8333, 0.1607], ["Ga", 1.0, 0.3333, 0.1607], ["N", 0.0, 0.5, 0.1739], ["N", 0.1667, 0.8333, 0.1739], ["N", 0.0, 0.0, 0.1739], ["N", 0.1667, 0.3333, 0.1739], ["N", 0.3333, 0.6667, 0.1739], ["N", 0.3333, 0.1667, 0.1739], ["N", 0.5, 0.5, 0.1739], ["N", 0.6667, 0.8333, 0.1739], ["N", 0.5, 0.0, 0.1739], ["N", 0.6667, 0.3333, 0.1739], ["N", 0.8333, 0.6667, 0.1739], ["N", 0.8333, 0.1667, 0.1739], ["Ga", 0.0, 0.5, 0.2143], ["Ga", 0.1667, 0.8333, 0.2143], ["Ga", 0.0, 0.0, 0.2143], ["Ga", 0.1667, 0.3333, 0.2143], ["Ga", 0.3333, 0.6667, 0.2143], ["Ga", 0.3333, 0.1667, 0.2143], ["Ga", 0.5, 0.5, 0.2143], ["Ga", 0.6667, 0.8333, 0.2143], ["Ga", 0.5, 0.0, 0.2143], ["Ga", 0.6667, 0.3333, 0.2143], ["Ga", 0.8333, 0.6667, 0.2143], ["Ga", 0.8333, 0.1667, 0.2143], ["N", 0.1667, 0.6667, 0.2275], ["N", 0.3333, 1.0, 0.2275], ["N", 0.1667, 0.1667, 0.2275], ["N", 0.3333, 0.5, 0.2275], ["N", 0.5, 0.8333, 0.2275], ["N", 0.5, 0.3333, 0.2275], ["N", 0.6667, 0.6667, 0.2275], ["N", 0.8333, 1.0, 0.2275], ["N", 0.6667, 0.1667, 0.2275], ["N", 0.8333, 0.5, 0.2275], ["N", 0.0, 0.8333, 0.2275], ["N", 1.0, 0.3333, 0.2275], ["H", 0.3333, 1.0, 0.2485], ["H", 0.1667, 0.1667, 0.2485], ["H", 0.3333, 0.5, 0.2485], ["H", 0.5, 0.8333, 0.2485], ["H", 0.6667, 0.6667, 0.2485], ["H", 0.6667, 0.1667, 0.2485], ["H", 0.8333, 0.5, 0.2485], ["H", 0.0, 0.8333, 0.2485], ["H", 1.0, 0.3333, 0.2485], ["O", 0.8647, 0.6313, 0.6146], ["N", 0.6538, 0.4588, 0.91], ["O", 0.0581, 0.3603, 0.7116], ["O", 0.3131, 0.7097, 0.6173], ["O", 0.2915, 0.8027, 0.7142], ["N", 0.3195, 0.7537, 0.8366], ["Dy", 0.408, 0.3944, 0.644], ["Dy", 0.4139, 0.0729, 0.9422], ["N", 0.0869, 0.5858, 0.675], ["O", 0.1214, 0.9961, 0.8064], ["O", 0.0141, 0.143, 0.6649], ["N", 0.8552, 0.2598, 0.9575], ["Dy", 0.4507, 0.7646, 0.9361], ["O", 0.7966, 0.0529, 0.7104], ["N", 0.9875, 0.5474, 0.9086], ["N", 0.8221, 0.2715, 0.6638], ["O", 0.0055, 0.6096, 0.8471], ["Dy", 0.7699, 0.7762, 0.9382], ["O", 0.4838, 0.611, 0.8072], ["Dy", 0.6707, 0.6188, 0.6991], ["Dy", 0.4696, 0.405, 0.9386], ["Dy", 0.7932, 0.9076, 0.8702], ["O", 0.3454, 0.5316, 0.668], ["Dy", 0.8295, 0.5942, 0.8804], ["Dy", 0.0219, 0.141, 0.7111], ["Dy", 0.1655, 0.2584, 0.8755], ["O", 0.5901, 0.3003, 0.9627], ["Dy", 0.5484, 0.8384, 0.8106], ["O", 0.6839, 0.785, 0.6708], ["N", 0.6779, 0.406, 0.8446], ["Dy", 0.0983, 0.6912, 0.6354], ["O", 0.4055, 0.0933, 0.8487], ["O", 0.8471, 0.5809, 0.7107], ["Dy", 0.8673, 0.4271, 0.824], ["O", 0.9173, 0.7914, 0.907], ["O", 0.9867, 0.4716, 0.6175], ["O", 0.6076, 0.2252, 0.7175], ["O", 0.8868, 0.4173, 0.7534], ["O", 0.0015, 0.8073, 0.6608], ["Dy", 0.0869, 0.7762, 0.8115], ["Dy", 0.661, 0.5636, 0.8194], ["Dy", 0.2972, 0.7647, 0.7616], ["O", 0.1906, 0.348, 0.6199], ["O", 0.3219, 0.186, 0.9628], ["Dy", 0.0459, 0.7304, 0.9374], ["O", 0.5616, 0.1196, 0.9039], ["Dy", 0.8554, 0.6061, 0.7577], ["O", 0.6358, 0.9463, 0.8516], ["O", 0.2085, 0.4685, 0.8665], ["O", 0.636, 0.4898, 0.6606], ["O", 0.8345, 0.6476, 0.9613], ["Dy", 0.8418, 0.3638, 0.7078], ["Dy", 0.7241, 0.0936, 0.9287], ["N", 0.3406, 0.07, 0.6699], ["Dy", 0.4566, 0.9458, 0.8685], ["Dy", 0.9925, 0.1162, 0.81], ["O", 0.0352, 0.2329, 0.9122], ["Dy", 0.483, 0.7339, 0.6438], ["O", 0.9807, 0.0848, 0.8549], ["Dy", 0.4578, 0.0157, 0.6984], ["O", 0.6124, 0.4769, 0.7738], ["N", 0.5275, 0.8271, 0.7625], ["N", 0.323, 0.2411, 0.9055], ["Dy", 0.5014, 0.6072, 0.7596], ["O", 0.7792, 0.9577, 0.7987], ["Dy", 0.1323, 0.0321, 0.6487], ["O", 0.0899, 0.9818, 0.7133], ["Dy", 0.525, 0.2773, 0.8807], ["O", 0.28, 0.6269, 0.9608], ["Dy", 0.0714, 0.7712, 0.7022], ["O", 0.8685, 0.6013, 0.8026], ["N", 0.0823, 0.7786, 0.7618], ["O", 0.1867, 0.3326, 0.9624], ["Dy", 0.4303, 0.0577, 0.6323], ["O", 0.7637, 0.7192, 0.8514], ["Dy", 0.1316, 0.004, 0.7584], ["O", 0.9677, 0.9586, 0.6162], ["O", 0.9502, 0.965, 0.9604], ["O", 0.6923, 0.8932, 0.9125], ["O", 0.3526, 0.1503, 0.7685], ["O", 0.4826, 0.4728, 0.7221], ["Dy", 0.7698, 0.4153, 0.6405], ["O", 0.3323, 0.1918, 0.6184], ["Dy", 0.073, 0.4201, 0.9407], ["Dy", 0.5109, 0.3125, 0.7434], ["O", 0.6186, 0.2631, 0.6136], ["O", 0.5434, 0.6311, 0.9459], ["O", 0.3323, 0.799, 0.902], ["O", 0.2161, 0.8926, 0.96], ["O", 0.529, 0.9524, 0.6606], ["Dy", 0.1626, 0.6278, 0.8773], ["O", 0.2109, 0.9017, 0.6158], ["O", 0.7293, 0.7341, 0.7421], ["O", 0.0306, 0.3571, 0.8071], ["O", 0.2539, 0.2964, 0.8276], ["N", 0.0158, 0.139, 0.7593], ["Dy", 0.7665, 0.0451, 0.6661], ["O", 0.2637, 0.5513, 0.7516], ["N", 0.2859, 0.7488, 0.8074], ["O", 0.0046, 0.551, 0.9645], ["N", 0.538, 0.9766, 0.9578], ["Dy", 0.2417, 0.574, 0.7029], ["Dy", 0.3359, 0.1663, 0.8149], ["Dy", 0.26, 0.5106, 0.8232], ["O", 0.6732, 0.8628, 0.6174], ["Dy", 0.0552, 0.3698, 0.6519], ["O", 0.5156, 0.5651, 0.6165], ["Dy", 0.7896, 0.4324, 0.9429], ["Dy", 0.7556, 0.9417, 0.753], ["Dy", 0.1303, 0.1439, 0.9394], ["Dy", 0.051, 0.3665, 0.7608], ["Dy", 0.8018, 0.7652, 0.636]]}, "structure_after_r2scan": {"lattice_angstrom": [[9.567, 5.524, 0.0], [-9.567, 5.524, 0.0], [0.0, 0.0, 48.478]], "sites_fractional": [["Ga", 0.9958, 0.4924, 0.5797], ["Ga", 0.1759, 0.8478, 0.579], ["Ga", 0.9972, 0.994, 0.5799], ["Ga", 0.1731, 0.334, 0.5825], ["Ga", 0.3272, 0.6681, 0.581], ["Ga", 0.3323, 0.1722, 0.5808], ["Ga", 0.5045, 0.5131, 0.5796], ["Ga", 0.6678, 0.8362, 0.5801], ["Ga", 0.5034, 0.9956, 0.5785], ["Ga", 0.6559, 0.3225, 0.5782], ["Ga", 0.8416, 0.658, 0.5778], ["Ga", 0.8352, 0.1667, 0.5716], ["N", 0.1605, 0.6679, 0.567], ["N", 0.3407, 0.0105, 0.5651], ["N", 0.1631, 0.1643, 0.5669], ["N", 0.3325, 0.5035, 0.5667], ["N", 0.4987, 0.8267, 0.5654], ["N", 0.4975, 0.3397, 0.5664], ["N", 0.6773, 0.6723, 0.5665], ["N", 0.834, 0.999, 0.5653], ["N", 0.6678, 0.1643, 0.5639], ["N", 0.8284, 0.4863, 0.565], ["N", 0.0027, 0.8316, 0.5653], ["N", 0.0062, 0.3327, 0.5662], ["Ga", 0.1662, 0.6675, 0.5262], ["Ga", 0.334, 0.0019, 0.5252], ["Ga", 0.1665, 0.1667, 0.5264], ["Ga", 0.3331, 0.5008, 0.5263], ["Ga", 0.4994, 0.8317, 0.5254], ["Ga", 0.4987, 0.3342, 0.5259], ["Ga", 0.668, 0.6673, 0.5259], ["Ga", 0.8335, 0.9977, 0.5247], ["Ga", 0.6653, 0.1664, 0.5239], ["Ga", 0.8327, 0.498, 0.5251], ["Ga", 0.0008, 0.8333, 0.5254], ["Ga", 0.0035, 0.3355, 0.525], ["N", 0.0, 0.5, 0.512], ["N", 0.1667, 0.8333, 0.512], ["N", 0.0, 0.0, 0.512], ["N", 0.1667, 0.3333, 0.512], ["N", 0.3333, 0.6667, 0.512], ["N", 0.3333, 0.1667, 0.512], ["N", 0.5, 0.5, 0.512], ["N", 0.6667, 0.8333, 0.512], ["N", 0.5, 0.0, 0.512], ["N", 0.6667, 0.3333, 0.512], ["N", 0.8333, 0.6667, 0.512], ["N", 0.8333, 0.1667, 0.512], ["Ga", 0.0, 0.5, 0.4716], ["Ga", 0.1667, 0.8333, 0.4716], ["Ga", 0.0, 0.0, 0.4716], ["Ga", 0.1667, 0.3333, 0.4716], ["Ga", 0.3333, 0.6667, 0.4716], ["Ga", 0.3333, 0.1667, 0.4716], ["Ga", 0.5, 0.5, 0.4716], ["Ga", 0.6667, 0.8333, 0.4716], ["Ga", 0.5, 0.0, 0.4716], ["Ga", 0.6667, 0.3333, 0.4716], ["Ga", 0.8333, 0.6667, 0.4716], ["Ga", 0.8333, 0.1667, 0.4716], ["N", 0.1667, 0.6667, 0.4584], ["N", 0.3333, 1.0, 0.4584], ["N", 0.1667, 0.1667, 0.4584], ["N", 0.3333, 0.5, 0.4584], ["N", 0.5, 0.8333, 0.4584], ["N", 0.5, 0.3333, 0.4584], ["N", 0.6667, 0.6667, 0.4584], ["N", 0.8333, 1.0, 0.4584], ["N", 0.6667, 0.1667, 0.4584], ["N", 0.8333, 0.5, 0.4584], ["N", 0.0, 0.8333, 0.4584], ["N", 1.0, 0.3333, 0.4584], ["Ga", 0.1667, 0.6667, 0.418], ["Ga", 0.3333, 1.0, 0.418], ["Ga", 0.1667, 0.1667, 0.418], ["Ga", 0.3333, 0.5, 0.418], ["Ga", 0.5, 0.8333, 0.418], ["Ga", 0.5, 0.3333, 0.418], ["Ga", 0.6667, 0.6667, 0.418], ["Ga", 0.8333, 1.0, 0.418], ["Ga", 0.6667, 0.1667, 0.418], ["Ga", 0.8333, 0.5, 0.418], ["Ga", 0.0, 0.8333, 0.418], ["Ga", 1.0, 0.3333, 0.418], ["N", 0.0, 0.5, 0.4048], ["N", 0.1667, 0.8333, 0.4048], ["N", 0.0, 0.0, 0.4048], ["N", 0.1667, 0.3333, 0.4048], ["N", 0.3333, 0.6667, 0.4048], ["N", 0.3333, 0.1667, 0.4048], ["N", 0.5, 0.5, 0.4048], ["N", 0.6667, 0.8333, 0.4048], ["N", 0.5, 0.0, 0.4048], ["N", 0.6667, 0.3333, 0.4048], ["N", 0.8333, 0.6667, 0.4048], ["N", 0.8333, 0.1667, 0.4048], ["Ga", 0.0, 0.5, 0.3645], ["Ga", 0.1667, 0.8333, 0.3645], ["Ga", 0.0, 0.0, 0.3645], ["Ga", 0.1667, 0.3333, 0.3645], ["Ga", 0.3333, 0.6667, 0.3645], ["Ga", 0.3333, 0.1667, 0.3645], ["Ga", 0.5, 0.5, 0.3645], ["Ga", 0.6667, 0.8333, 0.3645], ["Ga", 0.5, 0.0, 0.3645], ["Ga", 0.6667, 0.3333, 0.3645], ["Ga", 0.8333, 0.6667, 0.3645], ["Ga", 0.8333, 0.1667, 0.3645], ["N", 0.1667, 0.6667, 0.3513], ["N", 0.3333, 1.0, 0.3513], ["N", 0.1667, 0.1667, 0.3513], ["N", 0.3333, 0.5, 0.3513], ["N", 0.5, 0.8333, 0.3513], ["N", 0.5, 0.3333, 0.3513], ["N", 0.6667, 0.6667, 0.3513], ["N", 0.8333, 1.0, 0.3513], ["N", 0.6667, 0.1667, 0.3513], ["N", 0.8333, 0.5, 0.3513], ["N", 0.0, 0.8333, 0.3513], ["N", 1.0, 0.3333, 0.3513], ["H", 0.3333, 1.0, 0.3302], ["H", 0.1667, 0.1667, 0.3302], ["H", 0.3333, 0.5, 0.3302], ["H", 0.5, 0.8333, 0.3302], ["H", 0.6667, 0.6667, 0.3302], ["H", 0.6667, 0.1667, 0.3302], ["H", 0.8333, 0.5, 0.3302], ["H", 0.0, 0.8333, 0.3302], ["H", 1.0, 0.3333, 0.3302], ["Ga", 0.0018, 0.5066, 0.0014], ["Ga", 0.1749, 0.8417, 0.999], ["Ga", 0.9886, 0.9922, 0.9987], ["Ga", 0.1689, 0.3297, 0.0006], ["Ga", 0.3233, 0.6601, 0.9986], ["Ga", 0.3322, 0.1652, 0.9995], ["Ga", 0.5015, 0.5038, 0.0063], ["Ga", 0.6653, 0.8379, 0.999], ["Ga", 0.5065, 0.9969, 0.996], ["Ga", 0.6549, 0.3306, 0.0019], ["Ga", 0.8374, 0.6617, 0.9997], ["Ga", 0.8361, 0.1853, 0.9946], ["N", 0.1681, 0.6736, 0.0138], ["N", 0.3424, 0.0041, 0.0124], ["N", 0.161, 0.1581, 0.0126], ["N", 0.3326, 0.5, 0.0137], ["N", 0.4943, 0.827, 0.0123], ["N", 0.4904, 0.3325, 0.0154], ["N", 0.6722, 0.6701, 0.0126], ["N", 0.8308, 0.0093, 0.0116], ["N", 0.6648, 0.1669, 0.0121], ["N", 0.8285, 0.495, 0.0141], ["N", 0.0013, 0.8322, 0.0124], ["N", 0.0057, 0.3392, 0.0127], ["Ga", 0.1673, 0.6684, 0.0535], ["Ga", 0.3355, 0.0004, 0.0527], ["Ga", 0.1657, 0.1648, 0.053], ["Ga", 0.3315, 0.5003, 0.0542], ["Ga", 0.4988, 0.8329, 0.0527], ["Ga", 0.4984, 0.3317, 0.055], ["Ga", 0.6694, 0.6692, 0.054], ["Ga", 0.8334, 0.0027, 0.0524], ["Ga", 0.6666, 0.1652, 0.0524], ["Ga", 0.8329, 0.4994, 0.0539], ["Ga", 0.0012, 0.8338, 0.0529], ["Ga", 0.9995, 0.333, 0.0529], ["N", 0.0, 0.5, 0.0668], ["N", 0.1667, 0.8333, 0.0668], ["N", 0.0, 0.0, 0.0668], ["N", 0.1667, 0.3333, 0.0668], ["N", 0.3333, 0.6667, 0.0668], ["N", 0.3333, 0.1667, 0.0668], ["N", 0.5, 0.5, 0.0668], ["N", 0.6667, 0.8333, 0.0668], ["N", 0.5, 0.0, 0.0668], ["N", 0.6667, 0.3333, 0.0668], ["N", 0.8333, 0.6667, 0.0668], ["N", 0.8333, 0.1667, 0.0668], ["Ga", 0.0, 0.5, 0.1071], ["Ga", 0.1667, 0.8333, 0.1071], ["Ga", 0.0, 0.0, 0.1071], ["Ga", 0.1667, 0.3333, 0.1071], ["Ga", 0.3333, 0.6667, 0.1071], ["Ga", 0.3333, 0.1667, 0.1071], ["Ga", 0.5, 0.5, 0.1071], ["Ga", 0.6667, 0.8333, 0.1071], ["Ga", 0.5, 0.0, 0.1071], ["Ga", 0.6667, 0.3333, 0.1071], ["Ga", 0.8333, 0.6667, 0.1071], ["Ga", 0.8333, 0.1667, 0.1071], ["N", 0.1667, 0.6667, 0.1204], ["N", 0.3333, 1.0, 0.1204], ["N", 0.1667, 0.1667, 0.1204], ["N", 0.3333, 0.5, 0.1204], ["N", 0.5, 0.8333, 0.1204], ["N", 0.5, 0.3333, 0.1204], ["N", 0.6667, 0.6667, 0.1204], ["N", 0.8333, 1.0, 0.1204], ["N", 0.6667, 0.1667, 0.1204], ["N", 0.8333, 0.5, 0.1204], ["N", 0.0, 0.8333, 0.1204], ["N", 1.0, 0.3333, 0.1204], ["Ga", 0.1667, 0.6667, 0.1607], ["Ga", 0.3333, 1.0, 0.1607], ["Ga", 0.1667, 0.1667, 0.1607], ["Ga", 0.3333, 0.5, 0.1607], ["Ga", 0.5, 0.8333, 0.1607], ["Ga", 0.5, 0.3333, 0.1607], ["Ga", 0.6667, 0.6667, 0.1607], ["Ga", 0.8333, 1.0, 0.1607], ["Ga", 0.6667, 0.1667, 0.1607], ["Ga", 0.8333, 0.5, 0.1607], ["Ga", 0.0, 0.8333, 0.1607], ["Ga", 1.0, 0.3333, 0.1607], ["N", 0.0, 0.5, 0.1739], ["N", 0.1667, 0.8333, 0.1739], ["N", 0.0, 0.0, 0.1739], ["N", 0.1667, 0.3333, 0.1739], ["N", 0.3333, 0.6667, 0.1739], ["N", 0.3333, 0.1667, 0.1739], ["N", 0.5, 0.5, 0.1739], ["N", 0.6667, 0.8333, 0.1739], ["N", 0.5, 0.0, 0.1739], ["N", 0.6667, 0.3333, 0.1739], ["N", 0.8333, 0.6667, 0.1739], ["N", 0.8333, 0.1667, 0.1739], ["Ga", 0.0, 0.5, 0.2143], ["Ga", 0.1667, 0.8333, 0.2143], ["Ga", 0.0, 0.0, 0.2143], ["Ga", 0.1667, 0.3333, 0.2143], ["Ga", 0.3333, 0.6667, 0.2143], ["Ga", 0.3333, 0.1667, 0.2143], ["Ga", 0.5, 0.5, 0.2143], ["Ga", 0.6667, 0.8333, 0.2143], ["Ga", 0.5, 0.0, 0.2143], ["Ga", 0.6667, 0.3333, 0.2143], ["Ga", 0.8333, 0.6667, 0.2143], ["Ga", 0.8333, 0.1667, 0.2143], ["N", 0.1667, 0.6667, 0.2275], ["N", 0.3333, 1.0, 0.2275], ["N", 0.1667, 0.1667, 0.2275], ["N", 0.3333, 0.5, 0.2275], ["N", 0.5, 0.8333, 0.2275], ["N", 0.5, 0.3333, 0.2275], ["N", 0.6667, 0.6667, 0.2275], ["N", 0.8333, 1.0, 0.2275], ["N", 0.6667, 0.1667, 0.2275], ["N", 0.8333, 0.5, 0.2275], ["N", 0.0, 0.8333, 0.2275], ["N", 1.0, 0.3333, 0.2275], ["H", 0.3333, 1.0, 0.2485], ["H", 0.1667, 0.1667, 0.2485], ["H", 0.3333, 0.5, 0.2485], ["H", 0.5, 0.8333, 0.2485], ["H", 0.6667, 0.6667, 0.2485], ["H", 0.6667, 0.1667, 0.2485], ["H", 0.8333, 0.5, 0.2485], ["H", 0.0, 0.8333, 0.2485], ["H", 1.0, 0.3333, 0.2485], ["O", 0.8637, 0.6237, 0.615], ["N", 0.6567, 0.4328, 0.9087], ["O", 0.0592, 0.3518, 0.7129], ["O", 0.3089, 0.694, 0.6183], ["O", 0.2944, 0.7896, 0.7151], ["N", 0.3163, 0.7383, 0.8374], ["Dy", 0.4106, 0.3884, 0.6442], ["Dy", 0.3801, 0.0291, 0.935], ["N", 0.0921, 0.5788, 0.6755], ["O", 0.127, 0.9865, 0.8069], ["O", 0.0192, 0.1364, 0.6654], ["N", 0.8506, 0.2478, 0.9572], ["Dy", 0.4531, 0.7545, 0.9362], ["O", 0.8017, 0.0392, 0.7106], ["N", 0.9902, 0.5361, 0.9083], ["N", 0.8255, 0.2636, 0.6644], ["O", 0.0083, 0.5884, 0.8466], ["Dy", 0.7714, 0.7727, 0.9393], ["O", 0.4867, 0.5985, 0.8078], ["Dy", 0.6755, 0.6086, 0.6994], ["Dy", 0.4807, 0.3924, 0.9365], ["Dy", 0.7946, 0.8915, 0.871], ["O", 0.3481, 0.5214, 0.6687], ["Dy", 0.8299, 0.5746, 0.8795], ["Dy", 0.0255, 0.1305, 0.7115], ["Dy", 0.1691, 0.2437, 0.8748], ["O", 0.6108, 0.3544, 0.9664], ["Dy", 0.5469, 0.8219, 0.8107], ["O", 0.6829, 0.772, 0.6715], ["N", 0.6858, 0.3954, 0.8438], ["Dy", 0.1012, 0.6831, 0.6355], ["O", 0.4137, 0.0782, 0.8462], ["O", 0.8515, 0.5688, 0.7112], ["Dy", 0.8715, 0.4184, 0.8208], ["O", 0.909, 0.7744, 0.9072], ["O", 0.9865, 0.4644, 0.618], ["O", 0.615, 0.2129, 0.718], ["O", 0.8879, 0.4061, 0.7558], ["O", 0.0005, 0.7975, 0.6613], ["Dy", 0.0958, 0.7661, 0.8117], ["Dy", 0.6657, 0.5537, 0.8195], ["Dy", 0.3001, 0.7483, 0.7621], ["O", 0.1924, 0.3432, 0.62], ["O", 0.3361, 0.1708, 0.9612], ["Dy", 0.0397, 0.717, 0.9363], ["O", 0.5579, 0.1017, 0.9016], ["Dy", 0.8601, 0.5992, 0.758], ["O", 0.6328, 0.9222, 0.8526], ["O", 0.2164, 0.4589, 0.8675], ["O", 0.6352, 0.4781, 0.6617], ["O", 0.8426, 0.6458, 0.9615], ["Dy", 0.8458, 0.3541, 0.7085], ["Dy", 0.7119, 0.0813, 0.9282], ["N", 0.3345, 0.0483, 0.6718], ["Dy", 0.455, 0.9296, 0.8673], ["Dy", 0.9942, 0.1026, 0.8101], ["O", 0.0489, 0.2304, 0.9124], ["Dy", 0.4851, 0.7273, 0.6442], ["O", 0.9808, 0.0703, 0.8557], ["Dy", 0.461, 0.0015, 0.6992], ["O", 0.6163, 0.463, 0.7746], ["N", 0.5312, 0.8121, 0.7628], ["N", 0.3233, 0.2128, 0.9043], ["Dy", 0.5053, 0.5927, 0.7601], ["O", 0.781, 0.9433, 0.7993], ["Dy", 0.1342, 0.0224, 0.6487], ["O", 0.0872, 0.9673, 0.7144], ["Dy", 0.5272, 0.2593, 0.8784], ["O", 0.2854, 0.6214, 0.9615], ["Dy", 0.0768, 0.7621, 0.7019], ["O", 0.8738, 0.5999, 0.8031], ["N", 0.0887, 0.7681, 0.7631], ["O", 0.187, 0.3225, 0.9629], ["Dy", 0.4343, 0.053, 0.6333], ["O", 0.7639, 0.703, 0.8527], ["Dy", 0.1363, 0.9934, 0.7586], ["O", 0.9676, 0.9523, 0.6166], ["O", 0.9578, 0.9623, 0.9607], ["O", 0.6902, 0.8846, 0.9133], ["O", 0.357, 0.141, 0.768], ["O", 0.4901, 0.4622, 0.7227], ["Dy", 0.7735, 0.4112, 0.6414], ["O", 0.3301, 0.1818, 0.6195], ["Dy", 0.0724, 0.4075, 0.9401], ["Dy", 0.5188, 0.3018, 0.7434], ["O", 0.6177, 0.2667, 0.6149], ["O", 0.5427, 0.6148, 0.9435], ["O", 0.3261, 0.8028, 0.9043], ["O", 0.2047, 0.8758, 0.9607], ["O", 0.5325, 0.9428, 0.6618], ["Dy", 0.1649, 0.6161, 0.8773], ["O", 0.2112, 0.8953, 0.6167], ["O", 0.7347, 0.7201, 0.7434], ["O", 0.0343, 0.3419, 0.8077], ["O", 0.2581, 0.2843, 0.8288], ["N", 0.0204, 0.1279, 0.7603], ["Dy", 0.7716, 0.038, 0.6664], ["O", 0.2669, 0.5372, 0.7525], ["N", 0.2911, 0.7318, 0.8079], ["O", 0.0062, 0.5396, 0.9644], ["N", 0.5264, 0.9744, 0.9569], ["Dy", 0.2444, 0.5639, 0.7033], ["Dy", 0.3398, 0.157, 0.8138], ["Dy", 0.2608, 0.4976, 0.8237], ["O", 0.6746, 0.8518, 0.618], ["Dy", 0.0585, 0.3643, 0.652], ["O", 0.5174, 0.5584, 0.6171], ["Dy", 0.7938, 0.4216, 0.9429], ["Dy", 0.7583, 0.9265, 0.7533], ["Dy", 0.1371, 0.1382, 0.9393], ["Dy", 0.0541, 0.354, 0.7613], ["Dy", 0.8031, 0.7588, 0.6364]]}, "definitions": "The barrier for holes is the channel's valence edge less the insulator's, and that for electrons is the insulator's conduction edge less the channel's. By our own rule, the glass's valence edge passes over one filled level for every 20 anions, which in oxides usually puts it 0.2 to 0.7 eV under the highest, and with nitrogen can put it further. Its conduction edge passes over up to as many empty levels that are spread over fewer than ten atoms.", "run_times": ["r²SCAN and HSE06 on the channel's crystal in our DFT code (4 atoms): 11 s on 16 vCPUs (Intel Xeon).", "melt, quench and vibrations of the glass with PET-MAD, 6 runs (97 atoms): 1,680 to 1,815 s each on 4 vCPUs (AMD EPYC).", "r²SCAN relaxation of the glass in our DFT code, 6 runs (97 atoms): 115 to 648 s each on 16 vCPUs (AMD EPYC, Intel Xeon).", "levels of the glass in our DFT code, once with HSE06 and twice with dielectric-dependent PBE0, 6 runs (97 atoms): 254 to 353 s each on 16 vCPUs (AMD EPYC).", "melt and quench of the insulator on the channel with PET-MAD, 10 runs (280 atoms): 1,324 to 10,022 s each on 16 vCPUs (AMD EPYC, Intel Xeon).", "r²SCAN relaxation of the stack in our DFT code, 10 runs (370 atoms): 465 to 1,111 s each on 16 vCPUs (AMD EPYC, Intel Xeon)."]}